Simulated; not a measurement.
{"formula": "La2MgNi2", "space_group": "P4/mbm", "property": "phonon spectrum", "method": {"name": "harmonic phonons by finite displacements in r²SCAN", "program": "The DFT code for the forces and phonopy 4.13 for the interpolation, with our own scripts for the force constants and sums", "known_error": "In our tests on crystals that r²SCAN makes metals without moments, the entropy at 298 K was typically 2% from the measured one and at worst 13% too low (13 crystals), the highest optical frequency at Γ, without any longitudinal shift, typically 4% and at worst 14% (14), and the zone's boundary wasn't tested."}, "notes": ["The force constants are from frozen waves at 7 distinct wavevectors, on a superlattice that is at least 15 Å across.", "The electrons are smeared by 0.15 eV, which weakens any anomaly that comes from the Fermi surface.", "The sums over the modes are given whether or not the crystal survives to each temperature, and leave out anharmonicity, thermal expansion and the electrons' part.", "The k-points can move a metal's low modes far: in our tests a denser mesh raised one by half in one metal, and made a large imaginary one real in another.", "An instability that the Fermi surface causes between the calculated wavevectors could be missed, as could a weak one to a uniform strain.", "The Debye temperature is that of a Debye spectrum with the same mean frequency, and can lie far from the usual one, which rests on the sound waves.", "The dispersion's lines are in the reciprocal axes of the conventional cell, and run from Γ up to the wave that doubles the primitive cell. A point with * is interpolated, which is least sure for the lowest branches, and can make a real mode imaginary."], "caution": "The crystal's structure or ground state is in some doubt; see the notes after the results.", "structure": {"cell": {"a": 7.632, "c": 3.89}, "sites": [["La", "4g", 0.1732, 0.6732, 0], ["Mg", "2b", 0, 0, 0.5], ["Ni", "4h", 0.3809, 0.8809, 0.5]], "relaxed_in": "r²SCAN", "starting_structure": "a calculated one from the Materials Project"}, "values": {"has_imaginary_modes": false, "highest_frequency_cm-1": 213, "optical_frequencies_at_gamma_cm-1": [60, 61, 62, 68, 68, 73, 73, 77, 84, 87, 87, 91, 92, 101, 101, 102, 102, 104, 106, 133, 139, 192, 192, 206, 209, 209, 213], "frequencies_at_zone_boundary_cm-1": {"X": [38, 38, 44, 44, 60, 60, 68, 68, 70, 70, 78, 78, 89, 89, 94, 94, 94, 94, 100, 100, 106, 106, 135, 135, 197, 197, 202, 202, 210, 210], "M": [38, 38, 46, 46, 56, 56, 58, 58, 83, 83, 85, 85, 85, 85, 92, 92, 101, 101, 101, 101, 105, 105, 131, 131, 193, 193, 202, 202, 211, 211], "Z": [51, 60, 60, 62, 62, 62, 67, 69, 70, 70, 77, 80, 85, 88, 96, 96, 96, 96, 104, 104, 105, 116, 128, 133, 169, 174, 192, 192, 202, 202], "R": [51, 51, 54, 54, 68, 68, 70, 70, 77, 77, 78, 78, 83, 83, 91, 91, 98, 98, 101, 101, 112, 112, 123, 123, 176, 176, 196, 196, 200, 200], "A": [52, 52, 61, 61, 66, 66, 69, 69, 74, 74, 76, 76, 81, 81, 98, 98, 102, 102, 105, 105, 115, 115, 121, 121, 173, 173, 194, 194, 206, 206]}, "dispersion_cm-1": {"(ζ, 0, 0)": {"ζ = 0": [0, 0, 0, 60, 61, 62, 68, 68, 73, 73, 77, 84, 87, 87, 91, 92, 101, 101, 102, 102, 104, 106, 133, 139, 192, 192, 206, 209, 209, 213], "ζ = 1/4*": [21, 23, 37, 50, 58, 64, 66, 70, 71, 72, 82, 83, 86, 89, 89, 91, 98, 101, 101, 102, 103, 106, 133, 137, 193, 194, 205, 206, 208, 213], "ζ = 1/2": [38, 38, 44, 44, 60, 60, 68, 68, 70, 70, 78, 78, 89, 89, 94, 94, 94, 94, 100, 100, 106, 106, 135, 135, 197, 197, 202, 202, 210, 210]}, "(ζ, ζ, 0)": {"ζ = 0": [0, 0, 0, 60, 61, 62, 68, 68, 73, 73, 77, 84, 87, 87, 91, 92, 101, 101, 102, 102, 104, 106, 133, 139, 192, 192, 206, 209, 209, 213], "ζ = 1/4*": [24, 32, 46, 54, 56, 59, 61, 64, 71, 72, 84, 86, 87, 89, 92, 93, 97, 99, 101, 101, 103, 106, 132, 136, 192, 197, 202, 205, 209, 212], "ζ = 1/2": [38, 38, 46, 46, 56, 56, 58, 58, 83, 83, 85, 85, 85, 85, 92, 92, 101, 101, 101, 101, 105, 105, 131, 131, 193, 193, 202, 202, 211, 211]}, "(0, 0, ζ)": {"ζ = 0": [0, 0, 0, 60, 61, 62, 68, 68, 73, 73, 77, 84, 87, 87, 91, 92, 101, 101, 102, 102, 104, 106, 133, 139, 192, 192, 206, 209, 209, 213], "ζ = 1/4*": [39, 39, 63, 64, 70, 70, 72, 73, 75, 80, 82, 82, 83, 86, 86, 88, 97, 97, 102, 102, 110, 114, 127, 131, 191, 193, 197, 197, 201, 201], "ζ = 1/2": [51, 60, 60, 62, 62, 62, 67, 69, 70, 70, 77, 80, 85, 88, 96, 96, 96, 96, 104, 104, 105, 116, 128, 133, 169, 174, 192, 192, 202, 202]}}, "density_of_states": {"bin_width_cm-1": 20, "percent_of_modes": [0, 2, 11, 21, 26, 13, 7, 0, 2, 10, 8]}, "mean_frequency_cm-1": 106, "mean_frequency_by_element_cm-1": {"La": 84, "Mg": 186, "Ni": 89}, "debye_temperature_of_the_mean_frequency_K": 204, "widest_gap_cm-1": 30, "branch_groups": [{"branches": 24, "range_cm-1": [0, 139], "kinetic_energy_percent": {"Ni": 50, "La": 48}}, {"branches": 6, "range_cm-1": [169, 213], "kinetic_energy_percent": {"Mg": 91}}], "zero_point_energy_meV_per_atom": 19.8, "vibrational_free_energy_meV_per_atom": {"50 K": 18, "100 K": 11, "200 K": -18, "298 K": -59, "600 K": -228, "1000 K": -513}, "vibrational_entropy_J_per_K_mol_atoms": {"50 K": 7.8, "100 K": 19.6, "200 K": 35.0, "298 K": 44.6, "600 K": 61.8, "1000 K": 74.5}, "isochoric_heat_capacity_J_per_K_mol_atoms": {"50 K": 13.1, "100 K": 20.3, "200 K": 23.6, "298 K": 24.3, "600 K": 24.8, "1000 K": 24.9}, "isochoric_specific_heat_at_298_K_J_per_g_K": 0.29, "mean_on_site_force_constant_N_per_m": {"La": 67, "Mg": 51, "Ni": 29}, "rms_displacement_along_one_axis_at_298_K_Å": {"La": 0.109, "Mg": 0.124, "Ni": 0.147}, "rms_displacement_along_one_axis_at_0_K_Å": {"La": 0.041, "Mg": 0.065, "Ni": 0.06}, "rms_displacement_by_axis_at_298_K_Å": {"La": {"c": 0.106, "perpendicular to c": 0.111}, "Mg": {"c": 0.127, "perpendicular to c": 0.123}, "Ni": {"c": 0.132, "perpendicular to c": 0.154}}}, "ground_state": {"method": "r²SCAN", "program": "dft", "energy_above_hull_meV_per_atom": 0, "magnetic_order": "none"}, "notes_on_the_results": {"notes": ["The zone's boundary is listed only where a wave doubles the cell. The softest mode there has 68% of its kinetic energy on La and 29% on Ni, and moves the atoms mostly perpendicular to c.", "The remaining notes are on the crystal's structure and ground state.", "Learned potentials relaxed some other structures of this formula and put them higher, and DFT didn't calculate them, so one may still be lower."]}, "run_times": {"this_property": ["r²SCAN single point (10 atoms, 512 k-points): 35 s on 4 vCPUs (AMD EPYC).", "r²SCAN single point, 33 runs: from 50 s (10 atoms, 512 k-points) to 5.1 min (40 atoms, 128 k-points) on 16 vCPUs (AMD EPYC), summing to 78 min.", "phonopy, phonon spectrum and thermal properties from given force constants (10 atoms): 1 s on 4 vCPUs (Intel Xeon).", "phonopy, phonon density of states from given force constants (10 atoms): 2 s on 4 vCPUs (Intel Xeon).", "phonopy, phonon dispersion from given force constants (10 atoms): 2 s on 4 vCPUs (Intel Xeon).", "Together these used 21 vCPU-hours."]}}